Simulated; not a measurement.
{"formula": "Rb3Mn2Cl4F3", "space_group": "Imm2", "property": "effective masses", "method": {"name": "r²SCAN+U without spin–orbit coupling or phonons, as the bare bands' conductivity masses, averaged over each edge's carriers at 300 K", "program": "The DFT code and BoltzTraP2 26.3.1"}, "notes": ["A carrier's mass is the harmonic mean over directions.", "The distance to the next band is the least at one k-point, among the states within 0.1 eV of the edge.", "The moments are held in their order, which a real crystal may have lost at 300 K. Another order, even of nearly the same energy, can halve or double a heavy mass.", "Values are capped at 50 mₑ. A heavier mass is only rough, and the interpolation's noise can make it far too light.", "These masses can depend strongly on the U, and with the same U two codes differed by a quarter in one of our tests. Real carriers in such a crystal may hop as small polarons, which are left out.", "The remaining notes are on the crystal's structure and ground state.", "In our tests on five chlorides and bromides, the gap in r²SCAN with a U was up to 1.5 eV too narrow. We have tested no fluoride, whose gap may be several eV too narrow.", "r²SCAN+U can choose the wrong magnetic order, or give one to a crystal that really has none."], "caution": "Some of these results are doubtful; see the notes after them.", "values": {"electron_mass_mₑ": 0.46, "electron_masses_by_direction_mₑ": {"along c": 0.39, "along b": 0.48, "along a": 0.53}, "electron_density_of_states_mass_mₑ": 0.45, "effective_density_of_conduction_states_at_300_K_per_cm3": 7.7e+18, "distance_to_the_next_conduction_band_of_its_spin_eV": 0.52, "hole_mass_mₑ": 13, "hole_masses_by_direction_mₑ": {"along a": 5.3, "along b": 26, "along c": "over 50"}, "hole_density_of_states_mass_mₑ": 14, "effective_density_of_valence_states_at_300_K_per_cm3": 1.4e+21, "distance_to_the_next_valence_band_of_its_spin_eV": 0.0}, "structure": {"cell": {"a": 4.232, "b": 25.588, "c": 5.158}, "sites": [["Rb", "2a", 0, 0, 0], ["Rb", "4d", 0, 0.1844, 0.0857], ["Mn", "4d", 0, 0.4168, 0.0824], ["Cl", "4d", 0, 0.3138, 0.0874], ["Cl", "4d", 0, 0.4107, 0.5914], ["F", "2b", 0, 0.5, 0.1077], ["F", "4d", 0, 0.0814, 0.597]], "relaxed_in": "r²SCAN+U (U = 1.7 eV on Mn)", "starting_structure": "a calculated one from the Alexandria database"}, "ground_state": {"method": "r²SCAN+U", "program": "dft", "energy_above_hull_meV_per_atom": 34, "magnetic_order": "antiferromagnetic"}, "notes_on_the_results": {"notes": ["Holes: 5.28 mₑ along a, 25.7 along b and 160 along c, with a harmonic mean of 12.8. Their density-of-states mass, with all bands and valleys, is 14.5 mₑ. At the edge's own wavevector, the next band of its spin lies 0.05 eV lower. Among the states within 0.1 eV of the edge, that vertical distance falls to zero.", "The magnetic cell is twice as large as the crystal's primitive cell. That folds the bands, so the next band can be the same one, brought from another wavevector."], "on_the_method": {"known_error": "We have no test on magnets or on bands as narrow as its holes', whose masses depend strongly on the functional and the U, and whose real carriers often hop as small polarons."}}, "run_times": {"this_property": ["r²SCAN+U single point with band energies, 7 runs (24 atoms, 72 k-points, spin-polarised): from 45 s (bands at 1 k-point) to 4.6 min (bands at 320 k-points) on 16 vCPUs, summing to 18 min.", "BoltzTraP2, band interpolation and Boltzmann transport (24 atoms, 12 bands, 477 irreducible k-points): 14 s on 4 vCPUs (Intel Xeon).", "Together these used 4.8 vCPU-hours."]}}